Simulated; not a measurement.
{"formula": "Li2SO4·H2O", "space_group": "P2_1", "property": "relaxed structure and ground state", "method": {"name": "rev-vdW-DF2", "program": "VASP 6.6.1", "in_general": "The crystal is relaxed with density functional theory in VASP, a plane-wave PAW code, using rev-vdW-DF2, a nonlocal van der Waals functional, with spin. DFT starts from a learned potential's guess (PET-MAD or PET-OMat) where that lies near the starting structure, and from the starting structure too where the guess goes far. A few collinear magnetic orders are tried wherever a moment survives, and the relaxation keeps the starting symmetry unless such an order lowers it. All this is at 0 K, for perfectly ordered crystals, without zero-point energy, spin–orbit coupling or a Hubbard U. VASP gives the energies, forces and stresses, and our own optimiser moves the atoms and the cell, with the stress corrected for the finite cutoff."}, "values": {"volume_Å3_per_atom": 10.33, "density_g_per_cm3": 2.06, "formation_energy_eV_per_atom": -1.703, "band_gap_eV": 5.68, "least_direct_gap_eV": 5.68, "magnetic_order": "none"}, "structure": {"cell": {"a": 5.476, "b": 4.832, "c": 8.171, "beta": 107.06}, "sites": [["Li", "2a", 0.0588, 0, 0.3953], ["Li", "2a", 0.1967, 0.5086, 0.0079], ["H", "2a", 0.4723, 0.8972, 0.3148], ["H", "2a", 0.4946, 0.6414, 0.5467], ["S", "2a", 0.21, 0.0106, 0.7921], ["O", "2a", 0.0597, 0.121, 0.6211], ["O", "2a", 0.1061, 0.1303, 0.9269], ["O", "2a", 0.1806, 0.7026, 0.7908], ["O", "2a", 0.4142, 0.9676, 0.4101], ["O", "2a", 0.4822, 0.0895, 0.8259]], "relaxed_in": "rev-vdW-DF2", "starting_structure": "a measured one from the Crystallography Open Database", "before_relaxation": {"space_group": "P2_1", "cell": {"a": 5.454, "b": 4.857, "c": 8.173, "beta": 107.37}, "sites": [["Li", "2a", 0.0609, 0, 0.3943], ["Li", "2a", 0.1967, 0.5103, 0.0062], ["H", "2a", 0.4673, 0.9042, 0.3082], ["H", "2a", 0.4955, 0.643, 0.5634], ["S", "2a", 0.2076, 0.0134, 0.7922], ["O", "2a", 0.0662, 0.1273, 0.6217], ["O", "2a", 0.1003, 0.1364, 0.9217], ["O", "2a", 0.169, 0.7148, 0.7896], ["O", "2a", 0.4127, 0.9854, 0.397], ["O", "2a", 0.478, 0.0844, 0.8297]]}}, "measured": ["Measured at an unlisted temperature: a = 5.454 Å, b = 4.857 Å, c = 8.173 Å and β = 107.37° (Smith et al., The Journal of Chemical Physics, 1968; COD 1008190). The relaxed volume is the same. In the measured cell, the relaxed fractional coordinates put every atom within 0.14 Å of its measured place."], "notes_on_the_results": {"notes": ["Relaxed Li₂SO₄·H₂O: space group P2_1, 20 atoms in the primitive cell, 10.33 Å³ per atom, 2.06 g/cm³", "Neighbours: Li1 and Li2 have 4 O at 1.92 to 1.98 Å [LiO₄ tetrahedron, angles 101 to 122°]. H1 and H2 have 1 O at 0.98 to 0.99 Å, and face 1 O at 1.91 to 1.94 Å (O–H···O 149 to 157°). S has 4 O (1 at 1.48 and 3 at 1.50 Å). O1, O2 and O3 have 1 S at 1.50 Å and 2 Li at 1.93 to 1.98 Å. O4 has 2 H at 0.98 and 0.99 Å (109° apart) and 1 Li at 1.92 Å. O5 has 1 S at 1.48 Å and 1 Li at 1.92 Å. The shortest Li–Li distance is 3.13 Å.", "Formation energy: −1.703 eV per atom, from bcc Li (space group Im-3m), H₂ molecules, orthorhombic S₈ (space group Fddd) and O₂ molecules.", "Magnetism: no moments survive from a start with parallel spins.", "Band gap (rev-vdW-DF2): 5.68 eV, direct, at Γ."]}, "run_times": {"this_calculation": ["VASP, rev-vdW-DF2 single point, 2 runs (20 atoms): 47 s (24 k-points, spin-polarised, light settings) and 52 s (90 k-points) on 32 vCPUs.", "The learned potential PET-OMat, finite-difference Hessian to precondition DFT's relaxation (20 atoms): 8 s on 4 vCPUs (AMD EPYC).", "VASP, rev-vdW-DF2 relaxation (20 atoms, 24 k-points, 5 steps): 2.8 min on 32 vCPUs (AMD EPYC).", "VASP, rev-vdW-DF2 single point with band energies (20 atoms, 48 k-points, bands at 128 k-points): 1.7 min on 32 vCPUs (Intel Xeon).", "Together these used 3.3 vCPU-hours."]}}